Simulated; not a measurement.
{"series": "Core levels of the compounds MI4, as free molecules", "what_changes": "the central atom M", "about": "These values are gathered from the members' own records, and the series may have further members that aren't given here. A pair of members is compared in the methods that have both. The methods disagree on it if two put it in opposite orders, each by more than any stated margin, and it's otherwise too close to tell if one is within that margin. Signs are counted likewise. A percentage is null where the mean size is within the margin. Agreement between methods doesn't show that they're right.", "quantities": [{"quantity": "I 3d5/2 binding energy from the vacuum level, in eV", "methods_and_checks": ["Plane-wave PAW DFT in VASP 6.6.1, as the difference of total energies with and without a core hole, corrected on a surface for the hole's periodic images. Each functional takes the same structure, which r²SCAN+rVV10 in our DFT code relaxed, mostly from a learned potential's proposal. Each element's binding energies are tied to one measured line, so the functionals' agreement on their size shows little, and it's their changes between members that test them. The runs have a frozen core, and on our test molecules r²SCAN's 2p shifts of Al, Si, P and S were on average 6 to 7% larger than all-electron PySCF's, by up to 0.6 eV, and some metals' were off by as large a share or more. A small shift whose initial- and final-state parts nearly cancel can be off by a larger one. A member with unlike atoms of an element gives the sort that its note names. Unless the quantity names an element, that atom can be of another element from one member to the next, as the one that binds comes first. Outside metals each face has its own zero, its vacuum level, so a change of binding energy between faces includes that of their potentials, and spectra wouldn't show it as it stands. Members can differ in their site and coverage, and their own records have the known errors."], "members": [{"member": "SiI4", "note": "3d5/2 of I bonded to Si", "HSE06": 626.53, "PBEsol": 626.51}, {"member": "TiI4", "note": "3d5/2 of I bonded to Ti", "r²SCAN": 626.15, "HSE06": 626.2, "RPBE": 626.07, "PBEsol": 626.17}, {"member": "GeI4", "note": "3d5/2 of I bonded to Ge", "HSE06": 626.44, "RPBE": 626.33}, {"member": "ZrI4", "note": "3d5/2 of I bonded to Zr; its sort is unchecked against measurements", "r²SCAN": 626.21, "HSE06": 626.26, "RPBE": 626.14, "PBEsol": 626.24}, {"member": "SnI4", "note": "3d5/2 of I bonded to Sn", "r²SCAN": 626.36, "HSE06": 626.38, "RPBE": 626.27, "PBEsol": 626.36}, {"member": "HfI4", "note": "3d5/2 of I bonded to Hf; its sort is unchecked against measurements", "HSE06": 626.34, "RPBE": 626.22, "PBEsol": 626.32}]}]}